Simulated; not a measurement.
{"formula": "YNiCu2", "space_group": "Cmcm", "property": "Bader charges", "method": {"name": "r²SCAN, with Bader's analysis of the density", "program": "our DFT code", "known_error": "In our tests on over 100 crystals, our DFT code's and VASP's mean charges of an element differed by 0.01 e in the median, and by about 0.3 e at most, in perchlorates, where our DFT code's match a calculation with all the electrons."}, "notes": ["A Bader charge is not an oxidation state: in a salt it's usually smaller, and in an alloy it also counts how the atoms share the space.", "Our own script averages the atoms' charges, and gives any maximum of the density on a bond between two like atoms of a non-metal or metalloid to those atoms.", "Electrons between the atoms, as in an electride, count as an atom's unless the density has a maximum there."], "structure": {"cell": {"a": 3.99, "b": 9.236, "c": 6.714}, "sites": [["Y", "4c", 0, 0.073, 0.25], ["Ni", "4c", 0, 0.7858, 0.25], ["Cu", "8f", 0, 0.3584, 0.0605]], "relaxed_in": "r²SCAN", "starting_structure": "a calculated one from the Alexandria database"}, "values": {"mean_charges_e": {"Y": 1.65, "Ni": -0.63, "Cu": -0.51}, "mean_basin_volumes_Å3": {"Y": 14.7, "Ni": 15.0, "Cu": 16.1}}, "ground_state": {"method": "r²SCAN", "program": "our DFT code", "energy_above_hull_meV_per_atom": 42, "magnetic_order": "none"}, "run_times": {"this_property": ["Our DFT code, r²SCAN single point with Bader charges (8 atoms, 800 k-points): 43 s on 4 vCPUs (AMD EPYC)."]}}